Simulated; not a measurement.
{"formula": "MgBeSe2", "space_group": "I-42d", "property": "point defect", "of": {"defect": "Er on Mg's site"}, "method": {"name": "r²SCAN supercell at one k-point, searched from several starting structures in PBEsol, corrected for its size, and set against HSE06's band edges, with the 4f electrons of Er held in the core, as many as Er³⁺ has", "program": "VASP 6.6.1, with our DFT code for the band edges and the permittivity, and pydefect 0.10.1 for the correction", "known_error": "This sort of defect wasn't checked systematically, but donors' levels deeper than 0.1 eV were 0.4 eV from measured ones on average, and anion vacancies' 0.6 eV; any level at which the 4f shell of Er gains or loses an electron is missing, and so is any charge that needs one; formation energies were 0.5 eV off for Schottky and Frenkel pairs, nearly all in halides, and a like calculation of neutral oxygen vacancies was 0.8 eV off."}, "notes": ["Charges from +1 to −3 were calculated, in a supercell of 48 atoms whose images lie 10.4 Å apart. There, at one mean-value k-point, away from Γ, VASP relaxed 21 defect structures with PBEsol, and then, with r²SCAN, the best at each charge that the defect held. A relaxation stops, often at its first step in the second functional, once it is predicted to gain under 4 meV more in the first or 8 meV in the second, and that gain is counted. One that runs out of steps may have up to 50 meV left. The size correction (after Kumagai and Oba) uses a static permittivity of 7.5 to 7.7 by axis.", "The 4f electrons of Er are held in the core, so any band edge, level or trapping that they would bring is left out.", "The remaining notes are on the crystal's structure and ground state.", "The gap in r²SCAN is typically 20 to 30% too narrow, by our tests."], "caution": "Some of these results are doubtful; see the notes after them.", "structure": {"cell": {"a": 5.644, "c": 10.715}, "sites": [["Mg", "4a", 0, 0, 0], ["Be", "4b", 0, 0, 0.5], ["Se", "8d", 0.2962, 0.25, 0.125]], "relaxed_in": "r²SCAN", "starting_structure": "a calculated one from the Alexandria database"}, "values": {"host_band_gap_eV": 3.65, "stable_charges": [1, 0], "further_charges_may_be_stable": true, "transition_levels": [{"charges": "+1/0", "above_valence_band_eV": 3.09, "below_conduction_band_eV": 0.56, "kind": "electron localised at the defect"}], "formation_energy_with_fermi_level_at_valence_band_top_eV": {"+1": -0.68, "0": 2.41, "-1": 6.09, "-2": 10.44}, "formation_energy_with_fermi_level_in_mid_gap_eV": 1.14, "growth_for_these_energies": {"favours_the_defect": "most", "chemical_potentials_from_elements_at_0_K_eV": {"Er": -2.68, "Mg": -1.08}, "in_equilibrium_with": ["the phases into which the crystal would decompose, in its place", "solid BeSe from the Materials Project", "solid MgSe from the Materials Project", "solid ErBe₁₃ from the Materials Project", "solid Er₂MgSe₄ from the Materials Project"]}, "unpaired_electrons_outside_4f_shells": {"+1": 0, "0": 1}, "capture_of_a_carrier": {"charge_before": 0, "captures": "hole", "zero_phonon_line_eV": 3.09, "relaxation_energy_eV": 0.23, "mean_phonon_energy_meV": 41, "huang_rhys_factor": 5.7, "classical_barrier_to_nonradiative_capture_eV": 8.69, "emission_peak_if_radiative_eV": 2.85, "emission_width_at_300_K_eV": 0.28}}, "ground_state": {"method": "r²SCAN", "program": "our DFT code", "energy_above_hull_meV_per_atom": 44, "magnetic_order": "none"}, "notes_on_the_results": {"notes": ["Aligned by the mean electrostatic potential, HSE06's valence-band top lies 0.34 eV below r²SCAN's, and its conduction-band bottom 0.06 eV above r²SCAN's, whose gap is 3.26 eV with the supercell's settings. Unless it is said below, a deep level stays put while those edges move, so its depth changes by that edge's shift.", "At the level (+1/0) the electron is localised on a single Er (one with 4 Se neighbours). Its energy is taken from the orbital that it fills, in the distorted cell with that orbital empty, since r²SCAN would spread it out, and moves with the conduction-band bottom from r²SCAN to HSE06. It isn't known whether the defect can turn negative, since no starting structure put a second electron into the first one's distortion.", "At a charge of +1, it has 4 Se at 2.68 Å, where Mg had 4 Se at 2.57 Å. At a charge of 0 the defect has the localised electron. 75% of its orbital is on one Er. The Er's 4 bonds to Se, of 2.68 Å, lengthen by between 0.02 and 0.05 Å.", "At a charge of −1 it or the atoms near it can rearrange, but the best such structure that was found misses being stable by 0.03 eV where it comes nearest: it has 4 Se at 2.70 to 2.90 Å and 1 Be at 2.76 Å, where Mg had 4 Se at 2.57 Å, and lies 0.4 Å off the site, and one Be atom has moved 1.2 Å towards the defect's site.", "These energies put the crystal 44 meV per atom above its competing phases of other formulas, so it is taken as level with them, which narrows the chemical potentials' range or fixes them.", "At a charge of 0 the defect can capture a hole from the valence-band top, which frees 3.09 eV. The atoms then move, by 3.1 amu^½ Å in mass-weighted distance, and give 0.23 eV to phonons, so the emission peaks at 2.85 eV. Of that relaxation, 0.13 eV is the correction for the cell's size, mostly for the ions' polarisation beyond it. The motion and its forces are only those within the cell. By the forces that set off that motion, the phonons' mean energy is 41 meV, and so the Huang–Rhys factor is 5.7. That makes the band 0.23 eV wide at half its height in the cold, and 0.28 eV at 300 K. The two states' parabolas cross 8.7 eV up, which is the classical barrier to capture without light. Any error in HSE06's gap passes into these energies. Stiff modes rule the phonons' mean energy, so the Huang–Rhys factor is a lower bound. This isn't the light of a transition within Er's own d or f shells, which wasn't calculated. In our tests in GaN, this method's emission peaks were 0.15 to 0.9 eV too low.", "With the Fermi level at the valence-band top, the formation energy is 14.60 eV at a charge of −3. By these runs that charge is never stable, and in a larger cell the defect may not keep it.", "With the Fermi level less than 0.68 eV above the valence-band top its energy is below zero, so it would form until it had pushed the Fermi level back.", "Only the nearest neighbours are listed, so longer bonds may be left out. HSE06 often makes so wide a gap too narrow, by a few tenths of an eV or, in the widest, by over 2 eV, so levels may lie further from one edge or both than is given, and one just inside the true gap may be missed. The edges' error also passes into the formation energies of charged states, and of those with a shallow or localised carrier."]}, "run_times": {"this_property": ["Our DFT code, r²SCAN single point (8 atoms, 75 k-points): 3 s on 4 vCPUs (Intel Xeon 6975P-C).", "Our DFT code, HSE06 single point with band energies (8 atoms, 32 k-points, bands at 1 k-point): 23 s on 16 vCPUs (AMD EPYC).", "Our DFT code, r²SCAN single point with band energies (8 atoms, 5×5×5 k-mesh, bands at 4 k-points): 10 s on 4 vCPUs (AMD EPYC).", "Our DFT code, r²SCAN DFPT Γ-point phonons, permittivity and Born charges with their ground state (8 atoms, 75 k-points, further k-points of its own for the field's response): 20 s on 16 vCPUs (AMD EPYC).", "pydefect, finite-size charge corrections, 30 runs: 2 to 4 s each on 4 vCPUs (AMD EPYC), summing to 88 s.", "Its runs, timed or not, include those on the perfect crystal, and any on an element, but not those behind its hull of competing phases."]}}